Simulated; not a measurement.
{"formula": "Na5P3O10", "space_group": "C2/c", "property": "Seebeck coefficient against doping and temperature", "of": {"carriers": "holes"}, "method": {"name": "Boltzmann equation at a constant relaxation time, on HSE06's bands with spin–orbit coupling, as our own script fitted them to its levels and r²SCAN's", "program": "The DFT code and BoltzTraP2 26.3.1", "known_error": "In our only tests with gaps over 1 eV in r²SCAN, on three oxides and TiCoSb, whose gaps reach 2.2 eV, it fell short of all 14 measured coefficients, typically by a third. Our checks add no k-points between the lines that a note describes, so a value can occasionally be off by several times what they show, above all where many bands cross near an edge, as in a supercell."}, "notes": ["Each mass is that of one parabolic band with as many holes and the same conductivity or Seebeck coefficient.", "While one sign of carrier conducts, the coefficient depends on how the relaxation time changes with energy, and not on its length. The second set of values has scattering in proportion to the density of states, which in doped crystals missed measurements by more, nearly always falling short, and sometimes had the wrong sign.", "Doping only moves the Fermi level in the static crystal's bands, which is crude at 10²¹ per cm³. Phonon drag and polarons are left out, and whether the crystal can be so doped or so heated isn't calculated.", "The remaining notes are on the crystal's structure and ground state.", "The gap in r²SCAN is typically 20 to 30% too narrow, by our tests."], "caution": "Some of these results are doubtful; see the notes after them.", "values": {"net_doping_per_cm3": [1e+18, 1e+19, 1e+20, 1e+21], "seebeck_coefficient_microvolt_per_K": {"300 K": [806, 607, 409, 210], "600 K": [839, 640, 442, 240], "900 K": [848, 649, 451, 249]}, "seebeck_coefficient_with_scattering_by_density_of_states_microvolt_per_K": {"300 K": [797, 599, 400, 200], "600 K": [847, 648, 450, 251], "900 K": [863, 664, 466, 265]}, "seebeck_coefficient_by_axis_microvolt_per_K": {"best conducting": {"300 K": [806, 607, 409, 210], "600 K": [838, 639, 440, 239], "900 K": [845, 647, 448, 246]}, "second": {"300 K": [806, 608, 410, 219], "600 K": [865, 667, 468, 269], "900 K": [878, 680, 481, 280]}, "third": {"300 K": [798, 600, 401, 201], "600 K": [830, 632, 433, 233], "900 K": [859, 660, 462, 263]}}, "conductivity_over_relaxation_time_1e18_per_ohm_m_s": {"300 K": [0.0022, 0.022, 0.22, 2.2], "600 K": [0.0018, 0.018, 0.18, 1.8], "900 K": [0.0015, 0.015, 0.15, 1.4]}, "conductivity_over_relaxation_time_by_axis_1e18_per_ohm_m_s": {"best conducting": {"300 K": [0.0062, 0.062, 0.61, 6.0], "600 K": [0.005, 0.05, 0.5, 4.9], "900 K": [0.0041, 0.041, 0.4, 3.9]}, "second": {"300 K": [0.00032, 0.0032, 0.032, 0.31], "600 K": [0.0003, 0.003, 0.03, 0.3], "900 K": [0.00028, 0.0028, 0.028, 0.27]}, "third": {"300 K": [0.00022, 0.0022, 0.022, 0.2], "600 K": [0.00017, 0.0017, 0.017, 0.16], "900 K": [0.00014, 0.0014, 0.013, 0.13]}}, "fermi_level_below_the_valence_band_top_eV": {"300 K": [-0.19, -0.13, -0.07, -0.01], "600 K": [-0.42, -0.3, -0.18, -0.06], "900 K": [-0.66, -0.48, -0.3, -0.12]}, "conductivity_mass_in_electron_masses": {"300 K": [13, 13, 13, 13], "600 K": [15, 15, 15, 16], "900 K": [19, 19, 19, 20]}, "seebeck_mass_in_electron_masses": {"300 K": [11, 11, 11, 10], "600 K": [7.3, 7.2, 7.2, 6.8], "900 K": [5.2, 5.2, 5.2, 4.8]}, "highest_power_factor_over_relaxation_time_1e10_W_per_m_K2_s": {"300 K": 9.6, "600 K": 10, "900 K": 8.9}, "doping_at_that_power_factor_per_cm3": {"300 K": 1e+21, "600 K": 1e+21, "900 K": 1e+21}, "seebeck_coefficient_at_that_power_factor_microvolt_per_K": {"300 K": 210, "600 K": 240, "900 K": 249}, "gap_of_these_bands_eV": 6.58}, "structure": {"cell": {"a": 15.918, "b": 5.201, "c": 11.186, "beta": 92.75}, "sites": [["Na", "4c", 0.25, 0.25, 0], ["Na", "8f", 0.038, 0.2395, 0.9603], ["Na", "8f", 0.1586, 0.2334, 0.7084], ["P", "4e", 0, 0.1977, 0.25], ["P", "8f", 0.1468, 0.3034, 0.4015], ["O", "8f", 0.0393, 0.0483, 0.1525], ["O", "8f", 0.0664, 0.399, 0.3071], ["O", "8f", 0.1186, 0.4094, 0.5197], ["O", "8f", 0.1501, 0.0135, 0.3931], ["O", "8f", 0.22, 0.447, 0.3525]], "relaxed_in": "r²SCAN", "starting_structure": "a measured one from the Crystallography Open Database"}, "ground_state": {"method": "r²SCAN", "program": "dft", "energy_above_hull_meV_per_atom": 0, "magnetic_order": "none"}, "notes_on_the_results": {"notes": ["The holes are so heavy that they may hop rather than move in bands, which the calculation assumes.", "The bands are r²SCAN's, corrected by a fit to HSE06's own levels at 36 k-points. Near the edges the fit misses a point that is left out of it by about 1 meV, on average.", "The bands have a gap of 6.58 eV, against a gap of 5.46 eV in r²SCAN with spin–orbit coupling.", "Within 0.3 eV of their top, the valence bands have maxima at the zone-boundary point k = (0.5, 0.5, 0) (one valley), at the zone-boundary point k = (0.5, 0.5, −0.5) (one valley, 0.01 eV lower), at the zone-boundary point k = (0.5, 0.5, 0) (one valley, 0.05 eV lower) and at the zone-boundary point k = (0.5, 0.5, −0.5) (one valley, 0.07 eV lower). Here k is in the reciprocal axes of the conventional cell. Valleys with a barrier of under 15 meV between them count as one. Where two bands cross, the interpolation can make the crossing look like a valley.", "The sums count the calculated bands' states within 1.2 eV of the band edges, with BoltzTraP2's limit on the Fermi function's argument (fd._FD_XMAX) set to 60. For the second set, our script finds the mean squared velocity at each energy in bins of 0.005 meV, on up to eight randomly shifted k-meshes.", "BoltzTraP2 interpolated the bands from 787 k-points that symmetry leaves distinct, and misses further points near the edges by about 1 meV. The crystal's lattice planes lie up to 11.2 Å apart, so each k-point near a band edge was put on a line of 16 across the zone, at right angles to those planes. As a check, the sums were repeated with lines of half as many, and with a Fourier series that is smoother from one line to the next, each time with other random shifts. That changes the given tables of Seebeck coefficients and conductivities by 2% or less, with a coefficient's size taken as at least 86 μV/K and at most 500.", "The values without an axis are for grains of all orientations side by side. In so low a symmetry the axes are the conductivity's principal ones, which are found anew at each doping and temperature. It can conduct under 5% as well along the third as it does at best, so the coefficient there is of little use.", "The highest power factor is sought among the dopings of 10¹⁷ to 10²¹ per cm³ that give the coefficient the carriers' own sign, and leave the Fermi level within 0.5 eV of the gap. At 300, 600 and 900 K it is still rising at one of those limits.", "The remaining notes are on the crystal's structure and ground state.", "Another structure of this formula, a measured one (COD 2310801) in space group C2/c too but with its atoms arranged differently, lies 7 meV per atom above the crystal."]}, "run_times": {"this_property": ["r²SCAN+SOC single point with band energies, 6 runs (36 atoms, 24 k-points): from 13 s (bands at 5 k-points) to 1.7 min (bands at 30 k-points) on 16 vCPUs, summing to 4.8 min.", "Gaussian-process model of a hybrid's correction to the bands, 3 runs: 1 s each on 4 vCPUs (AMD EPYC), summing to 3 s.", "HSE06+SOC single point with band energies, 5 runs (36 atoms, 12 k-points, bands at 6 k-points, light settings): 1.9 to 3.3 min each on 32 vCPUs (Intel Xeon), summing to 14 min.", "r²SCAN+SOC single point with band energies, 11 runs (36 atoms, 24 k-points, bands at 66 k-points): 1.8 to 3.8 min each on 16 vCPUs (Intel Xeon), summing to 31 min.", "BoltzTraP2, band interpolation and Boltzmann transport, 3 runs (36 atoms, 18 bands): from 20 s (787 irreducible k-points) to 23 s (399 irreducible k-points) on 4 vCPUs (AMD EPYC), summing to 64 s.", "BoltzTraP2, band interpolation and search for valleys (36 atoms, 18 bands, 67 irreducible k-points): 4 s on 4 vCPUs (AMD EPYC).", "Together these used 17 vCPU-hours."]}}